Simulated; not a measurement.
{"material": "Sc2Pt3Si2", "space_group": "Pbam (55)", "method": "Plane-wave PAW DFT in our DFT code, on a perfect, fully ordered crystal, which may really be disordered, or stable only at another pressure or temperature. The main method, r²SCAN, relaxed it at 0 K within its space group, and searched its primitive cell for a lower electronic or magnetic state. Its Fermi surface is in r²SCAN, PBEsol, LAK (the meta-GGA of Lebeda, Aschebrock and Kümmel), HSE06 and r²SCAN with spin–orbit coupling, all from that structure and any moments, with no further search. Spin–orbit coupling is left out unless it's named. The interpolated bands were cut into sheets at a row of energies, for a thermal mean at 295 K, and Chambers's formula was summed over the electrons' semiclassical orbits on them, without magnetic breakdown. Except in any section on phonons, the scattering isn't calculated. Every state is assumed to have either the same mean free path λ or the same relaxation time, whose size then cancels from the weak-field Hall coefficient.", "definitions": "The Hall tensor R is that of E = (R B) × J, and is negative for electrons. Its mean is a third of its trace. The Hall density is 1/|eR|, from that mean, and counts the carriers only for a single round pocket. ρλ is the resistivity times an equal path, and its mean is that of the mean conductivity. The Hall mobility is the size of the mean R over the mean resistivity, so in an anisotropic metal it mixes directions. It's left out where the anisotropy is extreme, or puts it above the mobility for every choice of axes. The ballistic conductance is per area of the named plane. x lies along a, y in the plane of a and b, and z at right angles to both.", "tests": "Our tests, as shares of a Hall tensor's largest component (or of 0.5e-10 m³/C, if that is more), for assumed scattering: in the main method, finer meshes and sheets moved about 4,000 metals' tensors at 0 K by a median 0.3%, about one in 100 by over 10%, and the worst by 56%. Our own sum over the triangles stands in for the orbits where the usual sheets failed, where ρλ differs over tenfold between directions, or where the tensors at 0 and 295 K lie very far apart. In PBEsol, VASP with BoltzTraP2 repeated 131 cells of up to 8 atoms within a median 2.5% for equal paths and 5% for equal times, though a tenth were over about 20% off, and the worst 73%. The finer settings moved the mean transverse magnetoresistance at 100 T nm by a median 0.3% of itself and up to 20%, where it's over 0.001%. HSE06's k-mesh is twice as coarse as the others', and neither it nor the phonons' meshes were tested.", "lab_check": "Our Hall coefficients missed their lab check, which was fixed beforehand for equal paths. In 15 nonmagnetic compounds at room temperature, two of them silicides and none an aluminide, the main method's differed from the measured ones by a median 59%, with one sign wrong, and 5 of 14 elements' signs were wrong too. For equal times the compounds' differed by 57%, with no sign wrong. With the phonons' own scattering they differed by 39%, with no sign wrong, in the 14 that gave a value. Most of the measurements are of films or were read off figures, and three doubtful ones were left out. Other studies of three of our worst misses, which we looked for only afterwards, differ from those used by up to tenfold and lie nearer to ours, so these figures may overstate our errors up to twofold.", "doubts": ["Some of these results are doubtful; see the notes after them."], "with_the_phonons'_scattering": "Its phonons weren't calculated, so its stability is unchecked too.", "Hall_coefficient_at_295_K_for_assumed_scattering_1e-10_m3_C": {"r²SCAN": {"equal_mean_free_paths": {"field along a": 19.1, "field along b": -18.8, "field along c": -17.1, "mean": -5.56}, "equal_relaxation_times": {"field along a": 20.2, "field along b": -10.2, "field along c": -6.33, "mean": 1.2}}, "PBEsol": {"equal_mean_free_paths": {"field along a": 19.6, "field along b": -18.9, "field along c": -16.3, "mean": -5.18}, "equal_relaxation_times": {"field along a": 20.7, "field along b": -9.86, "field along c": -5.25, "mean": 1.85}}, "LAK": {"equal_mean_free_paths": {"field along a": 22.1, "field along b": -20.0, "field along c": -15.8, "mean": -4.58}, "equal_relaxation_times": {"field along a": 22.2, "field along b": -10.4, "field along c": -4.16, "mean": 2.53}}, "HSE06": {"equal_mean_free_paths": {"field along a": 37.0, "field along b": -19.5, "field along c": -1.09, "mean": 5.46}, "equal_relaxation_times": {"field along a": 33.2, "field along b": -11.5, "field along c": 6.67, "mean": 9.46}}, "r²SCAN with spin–orbit coupling": {"equal_mean_free_paths": {"field along a": 21.4, "field along b": -16.6, "field along c": -13.2, "mean": -2.82}, "equal_relaxation_times": {"field along a": 21.3, "field along b": -8.63, "field along c": -3.48, "mean": 3.05}}}, "its_mean_for_equal_paths": {"sign": "The methods disagree on its sign.", "range_across_methods_1e-10_m3_C": 11.0, "as_percent_of_their_mean_size": 230.0, "equal_times_give_the_opposite_sign_in": ["r²SCAN", "PBEsol", "LAK", "r²SCAN with spin–orbit coupling"]}, "from_that_mean": {"HSE06": {"sign": "as of holes", "Hall_density_1e22_per_cm3": 1.14, "Hall_density_per_atom": 0.183, "Hall_mobility_for_each_nm_of_path_cm2_V_s": 0.755}}, "by_band_in_r²SCAN_for_equal_paths": {"about": "The bands near the Fermi level, upwards in energy, but for those with next to no part. Two that a screw axis sticks together on a face of the zone count as one.", "bands": [{"percent_of_the_conductivity": 55.6, "part_of_the_mean_Hall_coefficient_1e-10_m3_C": 12.4}, {"percent_of_the_conductivity": 44.4, "part_of_the_mean_Hall_coefficient_1e-10_m3_C": -17.9}]}, "magnetoresistance": {"about": "The rise of the resistivity in a field, in % and to no finer than 0.001, for equal paths. It depends only on the field times the path. A mean is over fields and currents along x, y and z. These values have no lab check.", "transverse_mean": {"r²SCAN": {"100 T nm": 1.2, "1000 T nm": 41.0}, "PBEsol": {"100 T nm": 1.2, "1000 T nm": 40.0}, "LAK": {"100 T nm": 1.2, "1000 T nm": 43.0}, "HSE06": {"100 T nm": 1.1, "1000 T nm": 54.0}, "r²SCAN with spin–orbit coupling": {"100 T nm": 1.6, "1000 T nm": 46.0}}, "longitudinal_mean": {"r²SCAN": {"100 T nm": 0.22, "1000 T nm": 7.6}, "PBEsol": {"100 T nm": 0.23, "1000 T nm": 7.6}, "LAK": {"100 T nm": 0.23, "1000 T nm": 7.8}, "HSE06": {"100 T nm": 0.26, "1000 T nm": 9.0}, "r²SCAN with spin–orbit coupling": {"100 T nm": 0.16, "1000 T nm": 3.8}}, "in_r²SCAN_at_100_T_nm": {"field along x": {"current along x": 0.44, "current along y": 1.1, "current along z": 0.66}, "field along y": {"current along x": 3.2, "current along y": 0.18, "current along z": 0.35}, "field along z": {"current along x": 1.8, "current along y": 0.22, "current along z": 0.037}}}, "Fermi_surface": {"r²SCAN": {"rho_lambda_1e-16_ohm_m2": {"along a": 112.0, "along b": 47.2, "along c": 34.0, "mean": 50.4}, "mean_speed_1e5_m_s": 3.78, "ballistic_conductance_1e15_S_m2": {"(001)": 0.186, "(100)": 0.0848, "(010)": 0.145, "(110)": 0.114, "(101)": 0.166, "(011)": 0.184, "(111)": 0.167}}, "PBEsol": {"rho_lambda_1e-16_ohm_m2": {"along a": 115.0, "along b": 46.0, "along c": 35.0, "mean": 50.8}, "mean_speed_1e5_m_s": 3.53, "ballistic_conductance_1e15_S_m2": {"(001)": 0.181, "(100)": 0.0795, "(010)": 0.147, "(110)": 0.116, "(101)": 0.162, "(011)": 0.181, "(111)": 0.164}}, "LAK": {"rho_lambda_1e-16_ohm_m2": {"along a": 121.0, "along b": 50.7, "along c": 36.1, "mean": 53.9}, "mean_speed_1e5_m_s": 3.83, "ballistic_conductance_1e15_S_m2": {"(001)": 0.175, "(100)": 0.0795, "(010)": 0.135, "(110)": 0.106, "(101)": 0.156, "(011)": 0.173, "(111)": 0.156}}, "HSE06": {"rho_lambda_1e-16_ohm_m2": {"along a": 147.0, "along b": 71.6, "along c": 48.2, "mean": 72.2}, "mean_speed_1e5_m_s": 4.07, "ballistic_conductance_1e15_S_m2": {"(001)": 0.131, "(100)": 0.066, "(010)": 0.0975, "(110)": 0.0794, "(101)": 0.117, "(011)": 0.129, "(111)": 0.117}}, "r²SCAN with spin–orbit coupling": {"rho_lambda_1e-16_ohm_m2": {"along a": 125.0, "along b": 50.5, "along c": 35.2, "mean": 53.4}, "mean_speed_1e5_m_s": 3.58, "ballistic_conductance_1e15_S_m2": {"(001)": 0.178, "(100)": 0.0786, "(010)": 0.137, "(110)": 0.106, "(101)": 0.158, "(011)": 0.176, "(111)": 0.159}}}, "at_0_K": {"Hall_coefficient_1e-10_m3_C": {"r²SCAN": {"equal_mean_free_paths": {"field along a": 19.1, "field along b": -18.4, "field along c": -20.0, "mean": -6.43}, "equal_relaxation_times": {"field along a": 20.5, "field along b": -9.34, "field along c": -7.25, "mean": 1.32}}, "PBEsol": {"equal_mean_free_paths": {"field along a": 19.6, "field along b": -18.3, "field along c": -19.8, "mean": -6.14}, "equal_relaxation_times": {"field along a": 21.1, "field along b": -8.73, "field along c": -6.01, "mean": 2.13}}, "LAK": {"equal_mean_free_paths": {"field along a": 22.2, "field along b": -19.0, "field along c": -18.8, "mean": -5.21}, "equal_relaxation_times": {"field along a": 22.6, "field along b": -9.04, "field along c": -4.57, "mean": 3.01}}, "HSE06": {"equal_mean_free_paths": {"field along a": 44.6, "field along b": -24.6, "field along c": -6.78, "mean": 4.39}, "equal_relaxation_times": {"field along a": 34.3, "field along b": -11.4, "field along c": 8.75, "mean": 10.5}}, "r²SCAN with spin–orbit coupling": {"equal_mean_free_paths": {"field along a": 21.5, "field along b": -14.7, "field along c": -11.6, "mean": -1.6}, "equal_relaxation_times": {"field along a": 21.5, "field along b": -7.33, "field along c": -2.78, "mean": 3.81}}}, "largest_change_of_a_component_with_finer_meshes_and_sheets_in_r²SCAN": {"equal_mean_free_paths": {"1e-10_m3_C": 0.049, "percent_of_the_largest_component": 0.2}, "equal_relaxation_times": {"1e-10_m3_C": 0.033, "percent_of_the_largest_component": 0.2}}}, "copper_calculated_likewise": {"Hall_coefficient_at_295_K_1e-10_m3_C": {"with_the_phonons'_scattering": {"r²SCAN": -0.399, "PBEsol": -0.389, "RPBE": -0.477}, "equal_mean_free_paths": {"r²SCAN": -0.357, "PBEsol": -0.358, "LAK": -0.35, "HSE06": -0.375}, "equal_relaxation_times": {"r²SCAN": -0.452, "PBEsol": -0.453, "LAK": -0.444, "HSE06": -0.472}}, "transverse_magnetoresistance_at_100_T_nm_percent": {"r²SCAN": 0.027, "PBEsol": 0.027, "LAK": 0.027, "HSE06": 0.028}}, "structure_in_r²SCAN": {"conventional_cell": {"lengths_A": [6.3807, 8.6828, 4.0512], "angles_deg": [90.0, 90.0, 90.0]}, "primitive_vectors_A": [[6.3807, 0.0, 0.0], [0.0, 8.6828, 0.0], [0.0, 0.0, 4.0512]], "fractional_sites": [["Sc", 0.1088, 0.3305, 0.0], ["Sc", 0.8912, 0.6695, 0.0], ["Sc", 0.3912, 0.8305, 0.0], ["Sc", 0.6088, 0.1695, 0.0], ["Pt", 0.0, 0.0, 0.0], ["Pt", 0.5, 0.5, 0.0], ["Pt", 0.1911, 0.5879, 0.5], ["Pt", 0.8089, 0.4121, 0.5], ["Pt", 0.3089, 0.0879, 0.5], ["Pt", 0.6911, 0.9121, 0.5], ["Si", 0.0744, 0.8508, 0.5], ["Si", 0.9256, 0.1492, 0.5], ["Si", 0.4256, 0.3508, 0.5], ["Si", 0.5744, 0.6492, 0.5]]}, "notes_on_the_results": {"doubts": ["The mean Hall coefficient's sign depends on the scattering: r²SCAN's for equal paths is the opposite of that for equal times, and so may be wrong.", "In r²SCAN its bands' parts of the mean Hall coefficient for equal paths nearly cancel, so unequal scattering could change even its sign.", "In r²SCAN its ρλ differs 3.3-fold between directions, so a polycrystal's Hall coefficient can lie far from this mean."]}, "run_times": ["r²SCAN relaxation of the crystal, with a search for lower electronic states, in our DFT code (14 atoms): 188 s on 32 vCPUs (AMD EPYC).", "r²SCAN Fermi sheets at 295 K, with their orbits in a magnetic field, in our DFT code (14 atoms): 73 s on 16 vCPUs (AMD EPYC).", "r²SCAN Fermi sheets at 0 K, with their orbits in a magnetic field, in our DFT code, 2 runs (14 atoms): 142 to 144 s each on 16 vCPUs (AMD EPYC 9755, Intel Xeon).", "PBEsol Fermi sheets at 295 K, with their orbits in a magnetic field, in our DFT code (14 atoms): 44 s on 16 vCPUs (Intel Xeon).", "PBEsol Fermi sheets at 0 K, with their orbits in a magnetic field, in our DFT code (14 atoms): 23 s on 16 vCPUs (AMD EPYC).", "LAK Fermi sheets at 295 K, with their orbits in a magnetic field, in our DFT code (14 atoms): 182 s on 16 vCPUs (AMD EPYC 9755).", "LAK Fermi sheets at 0 K, with their orbits in a magnetic field, in our DFT code (14 atoms): 95 s on 16 vCPUs (AMD EPYC 9755).", "HSE06 Fermi sheets at 295 K, with their orbits in a magnetic field, in our DFT code (14 atoms): 138 s on 16 vCPUs (Intel Xeon).", "HSE06 Fermi sheets at 0 K, with their orbits in a magnetic field, in our DFT code (14 atoms): 97 s on 16 vCPUs (Intel Xeon).", "r²SCAN with spin–orbit coupling Fermi sheets at 295 K, with their orbits in a magnetic field, in our DFT code (14 atoms): 892 s on 16 vCPUs (Intel Xeon).", "r²SCAN with spin–orbit coupling Fermi sheets at 0 K, with their orbits in a magnetic field, in our DFT code (14 atoms): 183 s on 16 vCPUs (AMD EPYC)."]}